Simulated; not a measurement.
{"material": "Two layers of GaSe-type InTe, antiparallel", "series": ["One layer on GaSe-type InTe, antiparallel, on a common lattice: the upper layer changes", "GaSe-type InTe on one layer, antiparallel, on a common lattice: the lower layer changes", "Bilayers of one compound, of GaSe's type, with a centre of inversion: the compound changes"], "method": "Plane-wave PAW DFT in VASP, with static nuclei and a dipole correction, for a free-standing stack. It's relaxed in r²SCAN+rVV10 at 380 eV and 9×9 k-points, and again in each of rev-vdW-DF2, optB86b-vdW and LDA, on that method's own lattice. The lattice is the lone layer's. HSE06-D3(BJ) gives single points on the r²SCAN+rVV10 structures, at 350 eV and 6×6 k-points. Levels are generalised Kohn–Sham ones, on the mesh and the lines of symmetry, or for HSE06 on its mesh and at the main method's edges and valleys. Spin–orbit coupling is left out unless it's named, and starts with spin were tried in r²SCAN+rVV10. Each layer's type of structure is assumed, and it may never have been made in that form. The whole upper layer is shifted along the cell's long diagonal, and at each shift only its mean place in the plane is held. Each stacking keeps its symmetry, which in the hollows is threefold. Barriers and stresses are read from a Fourier series through those energies and slopes. Real bilayers switch by moving their walls, so the barrier gives no coercive field. The FFT grids are set by hand, so that compared runs share them, and VASP warns wherever one is under its accurate size.", "definitions": "In the eclipsed stacking the facing anions lie over each other, and the hollow ones are a third and two thirds of the cell's long diagonal from it. A stacking's letters are its planes' sites from the bottom, with capitals for the anions and a space between layers. Two layers are parallel if the sites run the same way from the first plane of each to its second. The binding energy is against the layers alone on the same lattice, per area of one interface, and a spacing is between the facing planes of atoms.", "known_errors": ["Against measurements, r²SCAN+rVV10's mean absolute error, as a share of their mean, is 16% for the steps of BN's and four dichalcogenides' parallel stacks of 2 to 6 layers (chiefly Wang et al., arXiv:2108.07659, and Cao et al., arXiv:2407.20303; 14 values, mostly too low; 18% in changes between like cases, with 13 of 16 the right way; mark met); 2.8% for a BN bilayer's steps up to 1.7 GPa (arXiv:2609.30491; 5 values, mostly too high; 13% in changes between like cases, with 10 of 10 the right way; mark met); 6% for the splittings at K between the layers of WSe₂ (2 values; 36% in changes between like cases, with 1 of 1 the right way; mark met); 7% for bilayers' shear modes (10 values, mostly too low; 29% in changes between like cases, with 4 of 4 the right way; mark met); 6% for their breathing modes (7 values, mostly too low; 48% in changes between like cases, with 5 of 5 the right way; mark met); 51% for a shear wall's width in WS₂ (Weston et al., arXiv:1911.12664, who don't define it; 1 value, too high; mark missed); 0.3% for hexagonal layers' lattice constants, against their bulk crystals' (11 values, mostly too high; 2.2% in changes between like cases, with 53 of 53 the right way; mark met); 1.6% for the distances between layers' middles, against their bulk crystals' (13 values, mostly too high; 3.4% in changes between like cases, with 67 of 67 the right way; mark met). The marks are our own, and were set beforehand.", "Barriers and binding energies weren't checked against measurements. In an early sample of these bilayers, the bridge's energy differs from the RPA's by 6% (40 cases, and 30% at worst) in r²SCAN+rVV10, and by 77% (40 cases, mostly above, and 124% at worst) in HSE06-D3(BJ). Neither the RPA nor HSE06-D3(BJ) has its own spacings, on which that energy depends steeply.", "The LDA has no long-range dispersion. Its binding energies in an early sample of bilayers differ from r²SCAN+rVV10's by 34% (144 cases, mostly below, and 50% at worst).", "In an early sample, Quantum ESPRESSO differs from VASP by 7% (47 cases, mostly below, and at worst −9.9 against +1.9 mV) in the step, and 11% (56 cases, mostly below, and 18% at worst) in the bridge's energy. Each such percentage is the sum of the differences' sizes over the sum of the values'. A later case can differ by more than the sample's worst.", "A Janus layer's own step differs between the codes through Quantum ESPRESSO's potentials, which were made for PBE. In one MoSSe layer its step is 11% under VASP's with PseudoDojo's and 5% over with SG15's, while harder potentials move VASP's by under 2%.", "Band edges and gaps weren't checked against measurements. These methods' gaps, HSE06's included, are usually under a free layer's quasiparticle gap."], "layers_from_the_bottom": [{"layer": "GaSe-type InTe", "structure": "of GaSe's type", "r²SCAN+rVV10": {"own_lattice_constant_A": 4.297, "strain_percent": 0.0, "size_of_its_own_step_V": 0.0}}], "symmetry": "The pair has a centre of inversion at every shift, so no stacking has a dipole, and it isn't a sliding ferroelectric.", "lattice_constant_A": {"r²SCAN+rVV10": 4.297, "rev-vdW-DF2": 4.324, "optB86b-vdW": 4.31, "LDA": 4.236}, "binding_energy_in_the_lower_hollow_meV_per_A2": {"r²SCAN+rVV10": 14.12, "LDA": 11.26}, "stackings": {"first hollow": {"sites": "AbbA BaaB", "spacing_A": {"r²SCAN+rVV10": 3.428, "rev-vdW-DF2": 3.299, "optB86b-vdW": 3.29, "LDA": 3.165}, "upward_force_left_on_the_upper_layer_eV_per_A_per_cell": {"HSE06-D3(BJ)": -0.126}, "shear_mode_of_rigid_layers_per_cm": {"r²SCAN+rVV10": 10.9, "optB86b-vdW": 11.3, "LDA": 12.2}, "breathing_mode_of_rigid_layers_per_cm": {"r²SCAN+rVV10": 20.1, "rev-vdW-DF2": 20.8, "optB86b-vdW": 21.0, "LDA": 22.7}, "gap_eV": {"r²SCAN+rVV10": 1.343, "rev-vdW-DF2": 0.922, "rev-vdW-DF2 with spin–orbit coupling": 0.819, "optB86b-vdW": 0.956, "LDA": 0.919, "HSE06": 1.695}, "valence_and_conduction_edges_against_the_vacuum_above_eV": {"r²SCAN+rVV10": [-5.336, -3.994], "rev-vdW-DF2": [-5.273, -4.351], "rev-vdW-DF2 with spin–orbit coupling": [-5.159, -4.34], "optB86b-vdW": [-5.244, -4.288], "LDA": [-5.207, -4.288], "HSE06": [-5.509, -3.814]}, "their_places": {"r²SCAN+rVV10": ["0.12 of the way from Γ to K, with 50% and 50% on the layers from the bottom", "M, with 50% and 50% on the layers from the bottom"], "rev-vdW-DF2 with spin–orbit coupling": ["0.14 of the way from Γ to M, with 50% and 50% on the layers from the bottom", "M, with 50% and 50% on the layers from the bottom"], "HSE06": ["0.12 of the way from Γ to K, with 50% and 50% on the layers from the bottom", "M, with 50% and 50% on the layers from the bottom"]}}, "second hollow": {"sites": "AbbA CbbC", "energy_over_the_first_hollow_meV_per_cell": {"r²SCAN+rVV10": -0.56, "LDA": -12.61, "HSE06-D3(BJ)": -16.34}, "spacing_A": {"r²SCAN+rVV10": 3.347, "rev-vdW-DF2": 3.143, "optB86b-vdW": 3.147, "LDA": 2.98}, "upward_force_left_on_the_upper_layer_eV_per_A_per_cell": {"HSE06-D3(BJ)": -0.134}, "shear_mode_of_rigid_layers_per_cm": {"r²SCAN+rVV10": 12.0, "optB86b-vdW": 13.9, "LDA": 16.0}, "breathing_mode_of_rigid_layers_per_cm": {"r²SCAN+rVV10": 18.4, "rev-vdW-DF2": 19.2, "optB86b-vdW": 19.3, "LDA": 20.7}, "gap_eV": {"r²SCAN+rVV10": 1.402, "rev-vdW-DF2": 0.863, "rev-vdW-DF2 with spin–orbit coupling": 0.793, "optB86b-vdW": 0.936, "LDA": 0.945, "HSE06": 1.709}, "valence_and_conduction_edges_against_the_vacuum_above_eV": {"r²SCAN+rVV10": [-5.294, -3.892], "rev-vdW-DF2": [-5.208, -4.345], "rev-vdW-DF2 with spin–orbit coupling": [-5.106, -4.313], "optB86b-vdW": [-5.18, -4.244], "LDA": [-5.111, -4.166], "HSE06": [-5.465, -3.756]}, "their_places": {"r²SCAN+rVV10": ["0.12 of the way from Γ to K, with 50% and 50% on the layers from the bottom", "M, with 50% and 50% on the layers from the bottom"], "rev-vdW-DF2 with spin–orbit coupling": ["0.14 of the way from Γ to M, with 50% and 50% on the layers from the bottom", "Γ, with 50% and 50% on the layers from the bottom"], "HSE06": ["0.12 of the way from Γ to K, with 50% and 50% on the layers from the bottom", "Γ, with 50% and 50% on the layers from the bottom"]}}, "bridge": {"sites": "midway between the hollows", "energy_over_the_first_hollow_meV_per_cell": {"r²SCAN+rVV10": 21.53, "LDA": 23.21, "HSE06-D3(BJ)": 30.83}, "spacing_A": {"r²SCAN+rVV10": 3.551, "LDA": 3.283}, "upward_force_left_on_the_upper_layer_eV_per_A_per_cell": {"HSE06-D3(BJ)": -0.124}}, "eclipsed": {"sites": "AbbA AccA", "energy_over_the_first_hollow_meV_per_cell": {"r²SCAN+rVV10": 96.2, "LDA": 97.13, "HSE06-D3(BJ)": 166.55}, "spacing_A": {"r²SCAN+rVV10": 4.248, "rev-vdW-DF2": 4.134, "optB86b-vdW": 4.119, "LDA": 4.045}, "upward_force_left_on_the_upper_layer_eV_per_A_per_cell": {"HSE06-D3(BJ)": -0.092}}}, "sliding_between_the_hollows": {"methods_agree_on_the_lower_hollow": "yes", "barrier_from_the_lower_hollow_meV_per_cell": {"r²SCAN+rVV10": 22.12, "LDA": 35.82}, "barrier_from_the_lower_hollow_meV_per_A2": {"r²SCAN+rVV10": 1.383, "LDA": 2.305}, "barrier_from_the_higher_hollow_meV_per_cell": {"r²SCAN+rVV10": 21.56, "LDA": 23.21}, "largest_shear_stress_out_of_the_lower_hollow_MPa": {"r²SCAN+rVV10": 294.0, "LDA": 499.0}}, "r²SCAN+rVV10_along_the_long_diagonal": {"shift_from_the_eclipsed_stacking_A": [0.0, 1.241, 2.481, 3.101, 3.722, 4.342, 4.962, 6.203], "energy_meV_per_cell": [96.2, 62.12, 0.0, 11.75, 21.53, 12.76, -0.56, 63.48], "spacing_A": [4.248, 3.89, 3.428, 3.492, 3.551, 3.456, 3.347, 3.895]}, "r²SCAN+rVV10_structure_in_the_second_hollow": {"cell_A": [[3.7216, -2.1487, 0.0], [3.7216, 2.1487, 0.0], [0.0, 0.0, 29.0]], "fractional_positions": {"Te": "0.0000 0.0000 0.2504; 0.0000 0.0000 0.4423; 0.6667 0.6667 0.5577; 0.6667 0.6667 0.7496", "In": "0.3333 0.3333 0.2984; 0.3333 0.3333 0.3943; 0.3333 0.3333 0.6057; 0.3333 0.3333 0.7016"}}, "run_times": ["r²SCAN+rVV10 relaxation in VASP, 6 runs (4 to 8 atoms): 148 to 1,080 s each on 8 vCPUs (AMD EPYC, Intel Xeon).", "r²SCAN+rVV10 relaxation in VASP, 5 runs (8 atoms): 514 to 2,257 s each on 16 vCPUs (AMD EPYC, Intel Xeon).", "r²SCAN+rVV10 single point and bands in VASP, 2 runs (8 atoms): 263 to 291 s each on 16 vCPUs (Intel Xeon).", "r²SCAN+rVV10 single points in VASP, 2 runs (8 atoms): 1,291 to 2,655 s each on 8 vCPUs (AMD EPYC).", "rev-vdW-DF2 relaxation in VASP, 10 runs (4 to 8 atoms): 67 to 516 s each on 8 vCPUs (AMD EPYC).", "rev-vdW-DF2 single point and bands in VASP, 2 runs (8 atoms): 125 to 133 s each on 16 vCPUs (AMD EPYC).", "rev-vdW-DF2 single point and bands with spin–orbit coupling in VASP, 2 runs (8 atoms): 356 to 388 s each on 32 vCPUs (AMD EPYC, Intel Xeon).", "rev-vdW-DF2 single points in VASP, 2 runs (8 atoms): 369 to 429 s each on 8 vCPUs (AMD EPYC, Intel Xeon).", "optB86b-vdW relaxation in VASP, 10 runs (4 to 8 atoms): 69 to 1,012 s each on 8 vCPUs (AMD EPYC).", "optB86b-vdW single point and bands in VASP, 2 runs (8 atoms): 117 to 160 s each on 16 vCPUs (AMD EPYC).", "optB86b-vdW single points in VASP, 2 runs (8 atoms): 447 to 1,317 s each on 8 vCPUs (AMD EPYC).", "LDA relaxation in VASP, 10 runs (4 to 8 atoms): 30 to 588 s each on 8 vCPUs (AMD EPYC).", "LDA single point and bands in VASP, 2 runs (8 atoms): 98 to 108 s each on 16 vCPUs (AMD EPYC).", "LDA single points in VASP, 2 runs (8 atoms): 246 to 958 s each on 8 vCPUs (AMD EPYC, Intel Xeon).", "HSE06-D3(BJ) single point in VASP, 4 runs (8 atoms): 688 to 1,499 s each on 32 vCPUs (AMD EPYC).", "r²SCAN+rVV10 single points with spin in VASP, 2 runs (8 atoms): 733 to 1,011 s each on 8 vCPUs (Intel Xeon).", "r²SCAN+rVV10 single points of the layers, together and alone, in VASP, 2 runs (8 atoms): 411 to 761 s each on 8 vCPUs (AMD EPYC).", "r²SCAN+rVV10 relaxation in VASP (8 atoms): 655 s on 32 vCPUs (AMD EPYC)."]}